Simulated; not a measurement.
{"material": "amorphous Ti₀.₇Zr₀.₃O₂ on GaN", "family": "amorphous insulators on GaN and silicon carbide", "design": {"channel": "GaN", "host": "Ti", "guest": "Zr", "share": 0.3, "nitrogen": 0}, "what": "one periodic stack of amorphous Ti₀.₇Zr₀.₃O₂ and GaN(0001), with two interfaces", "formula": "Ga120Ti25Zr11H18N120O81", "method": "Quenched from the melt with the learned potential PET-MAD, and partly relaxed in r²SCAN with the channel's inner planes held. The barriers use this stack's line-up, HSE06 edges for the channel, and dielectric-dependent PBE0 edges for the vibrating glass. The channel is two mirrored halves, whose backs are capped with hydrogen and face each other across a gap.", "check_against_measurements": {"summary": "Barriers for holes were compared with 18 photoemission values from three groups, mostly of simple oxides on GaN. A change of insulator within one group's values was 0.63 eV off, against 1.03 eV for predicting no change, but among the metal oxides alone it was hardly better than predicting no change. Barriers for electrons failed the same check (1.6 eV off, no better than no change), and oxynitrides, the interface's own dipole and the other properties are unchecked.", "properties": {"barrier for holes": {"bar": "missed, with an error in a change of 0.63 eV, where 0.5 was allowed and predicting no change gives 1.03", "least_change_taken_as_resolved": "0.65 eV"}}, "failed": {"barrier for electrons": "an error in a change of 1.63 eV, against a bar of 0.50 and 1.60 for predicting no change"}}, "known_limit": "Against 12 measured cases on GaN and SiC, ten of this method's conduction edges were within about 0.8 eV, as often high as low. MgO's was about 3 eV too low, and that of an oxide of Al and Ti 1.5 eV too high. So a change in the barrier for electrons between insulators was no better than predicting none.", "caveats": ["By our own rule, a cell is partly crystallised if its cations' strongest Bragg peak is over half a perfect crystal's. Glassy ones have 0.15 to 0.4 of it, and some lie between.", "The hybrid's gaps of these glasses can miss those of real films by about 2 eV either way. Silica's is 9.9 eV against a measured 8.9 (Afanas'ev and Stesmans, 2000), and MgO's barriers on GaN are 2.3 eV for holes and 0.1 for electrons, against a measured 1.2 and 2.8 (Supardan and colleagues, 2019)."], "against_photoemission": "This very pair wasn't compared. In the check's TiO₂ on GaN, the insulator's conduction edge over the channel's valence edge is 0.53 eV above one group's measured value, and the barrier for holes is 0.34 eV above one group's measured value. This design may miss by another amount.", "quench_ps": 13.8, "partly_crystallised": false, "strongest_bragg_peak_of_the_cations": 0.271, "barriers_ev": {"electrons": 0.798, "holes": 0.655}, "r2scan_gap_at_one_k_point_ev": 2.326, "largest_force_left_ev_angstrom": 0.067, "structure_from_learned_potential": {"lattice_angstrom": [[9.567, 5.524, 0.0], [-9.567, 5.524, 0.0], [0.0, 0.0, 46.018]], "sites_fractional": [["Ga", 0.0036, 0.4974, 0.6098], ["Ga", 0.1601, 0.8277, 0.6101], ["Ga", 0.9948, 0.9933, 0.608], ["Ga", 0.1601, 0.3268, 0.6091], ["Ga", 0.3327, 0.6711, 0.6082], ["Ga", 0.3232, 0.1594, 0.6106], ["Ga", 0.4912, 0.4992, 0.6121], ["Ga", 0.6608, 0.8316, 0.6107], ["Ga", 0.4968, 0.9977, 0.6102], ["Ga", 0.6634, 0.331, 0.6033], ["Ga", 0.8293, 0.6665, 0.6095], ["Ga", 0.8326, 0.1687, 0.6112], ["N", 0.163, 0.6655, 0.5948], ["N", 0.3287, 0.9961, 0.5968], ["N", 0.1618, 0.1623, 0.5944], ["N", 0.3266, 0.4983, 0.5963], ["N", 0.4993, 0.8351, 0.5942], ["N", 0.4942, 0.3308, 0.5977], ["N", 0.6596, 0.6621, 0.5968], ["N", 0.8291, 0.9998, 0.5969], ["N", 0.6648, 0.1653, 0.5956], ["N", 0.833, 0.4984, 0.597], ["N", 0.996, 0.8285, 0.5944], ["N", 0.9965, 0.3303, 0.5948], ["Ga", 0.1665, 0.6669, 0.5531], ["Ga", 0.3326, 0.999, 0.554], ["Ga", 0.1659, 0.1662, 0.5529], ["Ga", 0.3321, 0.4998, 0.5537], ["Ga", 0.5002, 0.8337, 0.5529], ["Ga", 0.4973, 0.3332, 0.5534], ["Ga", 0.6653, 0.6663, 0.554], ["Ga", 0.8325, 0.0001, 0.5539], ["Ga", 0.6668, 0.1647, 0.5528], ["Ga", 0.8355, 0.5016, 0.5531], ["Ga", 0.0003, 0.833, 0.5528], ["Ga", 0.9997, 0.3328, 0.5532], ["N", 0.0, 0.5, 0.5394], ["N", 0.1667, 0.8333, 0.5394], ["N", 0.0, 0.0, 0.5394], ["N", 0.1667, 0.3333, 0.5394], ["N", 0.3333, 0.6667, 0.5394], ["N", 0.3333, 0.1667, 0.5394], ["N", 0.5, 0.5, 0.5394], ["N", 0.6667, 0.8333, 0.5394], ["N", 0.5, 0.0, 0.5394], ["N", 0.6667, 0.3333, 0.5394], ["N", 0.8333, 0.6667, 0.5394], ["N", 0.8333, 0.1667, 0.5394], ["Ga", 0.0, 0.5, 0.4968], ["Ga", 0.1667, 0.8333, 0.4968], ["Ga", 0.0, 0.0, 0.4968], ["Ga", 0.1667, 0.3333, 0.4968], ["Ga", 0.3333, 0.6667, 0.4968], ["Ga", 0.3333, 0.1667, 0.4968], ["Ga", 0.5, 0.5, 0.4968], ["Ga", 0.6667, 0.8333, 0.4968], ["Ga", 0.5, 0.0, 0.4968], ["Ga", 0.6667, 0.3333, 0.4968], ["Ga", 0.8333, 0.6667, 0.4968], ["Ga", 0.8333, 0.1667, 0.4968], ["N", 0.1667, 0.6667, 0.4829], ["N", 0.3333, 1.0, 0.4829], ["N", 0.1667, 0.1667, 0.4829], ["N", 0.3333, 0.5, 0.4829], ["N", 0.5, 0.8333, 0.4829], ["N", 0.5, 0.3333, 0.4829], ["N", 0.6667, 0.6667, 0.4829], ["N", 0.8333, 1.0, 0.4829], ["N", 0.6667, 0.1667, 0.4829], ["N", 0.8333, 0.5, 0.4829], ["N", 0.0, 0.8333, 0.4829], ["N", 1.0, 0.3333, 0.4829], ["Ga", 0.1667, 0.6667, 0.4404], ["Ga", 0.3333, 1.0, 0.4404], ["Ga", 0.1667, 0.1667, 0.4404], ["Ga", 0.3333, 0.5, 0.4404], ["Ga", 0.5, 0.8333, 0.4404], ["Ga", 0.5, 0.3333, 0.4404], ["Ga", 0.6667, 0.6667, 0.4404], ["Ga", 0.8333, 1.0, 0.4404], ["Ga", 0.6667, 0.1667, 0.4404], ["Ga", 0.8333, 0.5, 0.4404], ["Ga", 0.0, 0.8333, 0.4404], ["Ga", 1.0, 0.3333, 0.4404], ["N", 0.0, 0.5, 0.4265], ["N", 0.1667, 0.8333, 0.4265], ["N", 0.0, 0.0, 0.4265], ["N", 0.1667, 0.3333, 0.4265], ["N", 0.3333, 0.6667, 0.4265], ["N", 0.3333, 0.1667, 0.4265], ["N", 0.5, 0.5, 0.4265], ["N", 0.6667, 0.8333, 0.4265], ["N", 0.5, 0.0, 0.4265], ["N", 0.6667, 0.3333, 0.4265], ["N", 0.8333, 0.6667, 0.4265], ["N", 0.8333, 0.1667, 0.4265], ["Ga", 0.0, 0.5, 0.384], ["Ga", 0.1667, 0.8333, 0.384], ["Ga", 0.0, 0.0, 0.384], ["Ga", 0.1667, 0.3333, 0.384], ["Ga", 0.3333, 0.6667, 0.384], ["Ga", 0.3333, 0.1667, 0.384], ["Ga", 0.5, 0.5, 0.384], ["Ga", 0.6667, 0.8333, 0.384], ["Ga", 0.5, 0.0, 0.384], ["Ga", 0.6667, 0.3333, 0.384], ["Ga", 0.8333, 0.6667, 0.384], ["Ga", 0.8333, 0.1667, 0.384], ["N", 0.1667, 0.6667, 0.37], ["N", 0.3333, 1.0, 0.37], ["N", 0.1667, 0.1667, 0.37], ["N", 0.3333, 0.5, 0.37], ["N", 0.5, 0.8333, 0.37], ["N", 0.5, 0.3333, 0.37], ["N", 0.6667, 0.6667, 0.37], ["N", 0.8333, 1.0, 0.37], ["N", 0.6667, 0.1667, 0.37], ["N", 0.8333, 0.5, 0.37], ["N", 0.0, 0.8333, 0.37], ["N", 1.0, 0.3333, 0.37], ["H", 0.3333, 1.0, 0.3479], ["H", 0.1667, 0.1667, 0.3479], ["H", 0.3333, 0.5, 0.3479], ["H", 0.5, 0.8333, 0.3479], ["H", 0.6667, 0.6667, 0.3479], ["H", 0.6667, 0.1667, 0.3479], ["H", 0.8333, 0.5, 0.3479], ["H", 0.0, 0.8333, 0.3479], ["H", 1.0, 0.3333, 0.3479], ["Ga", 0.9921, 0.5003, 0.9988], ["Ga", 0.1677, 0.828, 0.0011], ["Ga", 0.9999, 0.0044, 0.0003], ["Ga", 0.1658, 0.3398, 0.0033], ["Ga", 0.3324, 0.6681, 0.0007], ["Ga", 0.3295, 0.1654, 0.0013], ["Ga", 0.4976, 0.4985, 0.0012], ["Ga", 0.6647, 0.8371, 0.9996], ["Ga", 0.4955, 0.9982, 0.9964], ["Ga", 0.6646, 0.3365, 0.0007], ["Ga", 0.8332, 0.6682, 0.9999], ["Ga", 0.8348, 0.1677, 0.0006], ["N", 0.1628, 0.6609, 0.0144], ["N", 0.3319, 0.9976, 0.0139], ["N", 0.1643, 0.1695, 0.0145], ["N", 0.3339, 0.504, 0.0154], ["N", 0.4973, 0.8363, 0.0136], ["N", 0.4958, 0.3315, 0.0147], ["N", 0.6659, 0.6694, 0.0129], ["N", 0.8334, 0.0001, 0.0145], ["N", 0.6638, 0.1651, 0.0116], ["N", 0.8292, 0.5025, 0.0153], ["N", 0.0023, 0.8375, 0.013], ["N", 0.9965, 0.3375, 0.0147], ["Ga", 0.1658, 0.665, 0.0565], ["Ga", 0.3339, 0.9994, 0.0562], ["Ga", 0.1663, 0.1666, 0.0568], ["Ga", 0.3338, 0.5011, 0.0571], ["Ga", 0.4996, 0.8343, 0.0559], ["Ga", 0.4997, 0.3332, 0.0567], ["Ga", 0.667, 0.6674, 0.0559], ["Ga", 0.8335, 0.9999, 0.0566], ["Ga", 0.6657, 0.1658, 0.0554], ["Ga", 0.8333, 0.5005, 0.0567], ["Ga", 0.0004, 0.8339, 0.0561], ["Ga", 0.9991, 0.3345, 0.0567], ["N", 0.0, 0.5, 0.0703], ["N", 0.1667, 0.8333, 0.0703], ["N", 0.0, 0.0, 0.0703], ["N", 0.1667, 0.3333, 0.0703], ["N", 0.3333, 0.6667, 0.0703], ["N", 0.3333, 0.1667, 0.0703], ["N", 0.5, 0.5, 0.0703], ["N", 0.6667, 0.8333, 0.0703], ["N", 0.5, 0.0, 0.0703], ["N", 0.6667, 0.3333, 0.0703], ["N", 0.8333, 0.6667, 0.0703], ["N", 0.8333, 0.1667, 0.0703], ["Ga", 0.0, 0.5, 0.1129], ["Ga", 0.1667, 0.8333, 0.1129], ["Ga", 0.0, 0.0, 0.1129], ["Ga", 0.1667, 0.3333, 0.1129], ["Ga", 0.3333, 0.6667, 0.1129], ["Ga", 0.3333, 0.1667, 0.1129], ["Ga", 0.5, 0.5, 0.1129], ["Ga", 0.6667, 0.8333, 0.1129], ["Ga", 0.5, 0.0, 0.1129], ["Ga", 0.6667, 0.3333, 0.1129], ["Ga", 0.8333, 0.6667, 0.1129], ["Ga", 0.8333, 0.1667, 0.1129], ["N", 0.1667, 0.6667, 0.1268], ["N", 0.3333, 1.0, 0.1268], ["N", 0.1667, 0.1667, 0.1268], ["N", 0.3333, 0.5, 0.1268], ["N", 0.5, 0.8333, 0.1268], ["N", 0.5, 0.3333, 0.1268], ["N", 0.6667, 0.6667, 0.1268], ["N", 0.8333, 1.0, 0.1268], ["N", 0.6667, 0.1667, 0.1268], ["N", 0.8333, 0.5, 0.1268], ["N", 0.0, 0.8333, 0.1268], ["N", 1.0, 0.3333, 0.1268], ["Ga", 0.1667, 0.6667, 0.1693], ["Ga", 0.3333, 1.0, 0.1693], ["Ga", 0.1667, 0.1667, 0.1693], ["Ga", 0.3333, 0.5, 0.1693], ["Ga", 0.5, 0.8333, 0.1693], ["Ga", 0.5, 0.3333, 0.1693], ["Ga", 0.6667, 0.6667, 0.1693], ["Ga", 0.8333, 1.0, 0.1693], ["Ga", 0.6667, 0.1667, 0.1693], ["Ga", 0.8333, 0.5, 0.1693], ["Ga", 0.0, 0.8333, 0.1693], ["Ga", 1.0, 0.3333, 0.1693], ["N", 0.0, 0.5, 0.1832], ["N", 0.1667, 0.8333, 0.1832], ["N", 0.0, 0.0, 0.1832], ["N", 0.1667, 0.3333, 0.1832], ["N", 0.3333, 0.6667, 0.1832], ["N", 0.3333, 0.1667, 0.1832], ["N", 0.5, 0.5, 0.1832], ["N", 0.6667, 0.8333, 0.1832], ["N", 0.5, 0.0, 0.1832], ["N", 0.6667, 0.3333, 0.1832], ["N", 0.8333, 0.6667, 0.1832], ["N", 0.8333, 0.1667, 0.1832], ["Ga", 0.0, 0.5, 0.2258], ["Ga", 0.1667, 0.8333, 0.2258], ["Ga", 0.0, 0.0, 0.2258], ["Ga", 0.1667, 0.3333, 0.2258], ["Ga", 0.3333, 0.6667, 0.2258], ["Ga", 0.3333, 0.1667, 0.2258], ["Ga", 0.5, 0.5, 0.2258], ["Ga", 0.6667, 0.8333, 0.2258], ["Ga", 0.5, 0.0, 0.2258], ["Ga", 0.6667, 0.3333, 0.2258], ["Ga", 0.8333, 0.6667, 0.2258], ["Ga", 0.8333, 0.1667, 0.2258], ["N", 0.1667, 0.6667, 0.2397], ["N", 0.3333, 1.0, 0.2397], ["N", 0.1667, 0.1667, 0.2397], ["N", 0.3333, 0.5, 0.2397], ["N", 0.5, 0.8333, 0.2397], ["N", 0.5, 0.3333, 0.2397], ["N", 0.6667, 0.6667, 0.2397], ["N", 0.8333, 1.0, 0.2397], ["N", 0.6667, 0.1667, 0.2397], ["N", 0.8333, 0.5, 0.2397], ["N", 0.0, 0.8333, 0.2397], ["N", 1.0, 0.3333, 0.2397], ["H", 0.3333, 1.0, 0.2618], ["H", 0.1667, 0.1667, 0.2618], ["H", 0.3333, 0.5, 0.2618], ["H", 0.5, 0.8333, 0.2618], ["H", 0.6667, 0.6667, 0.2618], ["H", 0.6667, 0.1667, 0.2618], ["H", 0.8333, 0.5, 0.2618], ["H", 0.0, 0.8333, 0.2618], ["H", 1.0, 0.3333, 0.2618], ["Ti", 0.8267, 0.2597, 0.8901], ["Zr", 0.157, 0.8996, 0.7315], ["O", 0.6663, 0.8837, 0.9617], ["Zr", 0.5196, 0.7782, 0.7303], ["O", 0.0685, 0.7213, 0.7022], ["O", 0.4733, 0.2373, 0.9106], ["O", 0.3294, 0.3531, 0.8077], ["O", 0.9915, 0.228, 0.907], ["O", 0.2748, 0.141, 0.6491], ["O", 0.0054, 0.1858, 0.6961], ["O", 0.7426, 0.4632, 0.7468], ["O", 0.4828, 0.4149, 0.7559], ["O", 0.3676, 0.7067, 0.8309], ["O", 0.5536, 0.9021, 0.7705], ["O", 0.8573, 0.8109, 0.855], ["O", 0.567, 0.5895, 0.862], ["Ti", 0.0323, 0.1939, 0.9433], ["O", 0.6294, 0.8272, 0.6493], ["O", 0.6592, 0.1931, 0.7925], ["O", 0.6271, 0.4482, 0.8128], ["Ti", 0.4734, 0.0188, 0.7786], ["O", 0.9404, 0.758, 0.9051], ["O", 0.9258, 0.4159, 0.8171], ["Zr", 0.0319, 0.851, 0.94], ["Zr", 0.4756, 0.4064, 0.8948], ["O", 0.8046, 0.6219, 0.7044], ["O", 0.9809, 0.8203, 0.7564], ["O", 0.8572, 0.1271, 0.8313], ["O", 0.268, 0.7522, 0.8752], ["O", 0.7197, 0.8306, 0.904], ["Ti", 0.77, 0.7141, 0.8872], ["O", 0.0073, 0.3938, 0.869], ["Zr", 0.1213, 0.5248, 0.8338], ["O", 0.9921, 0.9595, 0.6479], ["O", 0.6776, 0.7295, 0.742], ["Ti", 0.5206, 0.8763, 0.6692], ["O", 0.1896, 0.5479, 0.9162], ["O", 0.338, 0.6472, 0.7562], ["O", 0.4113, 0.3137, 0.8549], ["O", 0.3323, 0.0276, 0.7051], ["O", 0.3434, 0.725, 0.6465], ["Ti", 0.9919, 0.3205, 0.6733], ["O", 0.0503, 0.6044, 0.7527], ["O", 0.3095, 0.1379, 0.962], ["O", 0.4682, 0.8294, 0.9089], ["O", 0.7828, 0.8667, 0.7959], ["Zr", 0.4526, 0.7007, 0.8718], ["O", 0.1029, 0.0808, 0.8237], ["Ti", 0.843, 0.8603, 0.7589], ["O", 0.4999, 0.1601, 0.7486], ["Zr", 0.1905, 0.6529, 0.6763], ["O", 0.2411, 0.9336, 0.9176], ["O", 0.4634, 0.4918, 0.9622], ["O", 0.1688, 0.3512, 0.9628], ["O", 0.4522, 0.585, 0.9092], ["Zr", 0.5972, 0.3339, 0.7765], ["O", 0.5304, 0.3697, 0.702], ["O", 0.8577, 0.6861, 0.9597], ["Ti", 0.339, 0.5085, 0.9414], ["Zr", 0.8979, 0.9717, 0.8295], ["Ti", 0.2944, 0.1593, 0.8271], ["O", 0.8206, 0.3868, 0.911], ["O", 0.1247, 0.7919, 0.6501], ["Zr", 0.3273, 0.46, 0.772], ["O", 0.625, 0.929, 0.7035], ["O", 0.5037, 0.6223, 0.8012], ["O", 0.1184, 0.2707, 0.6479], ["O", 0.1814, 0.5027, 0.7951], ["O", 0.8378, 0.6772, 0.6491], ["O", 0.2758, 0.9999, 0.8467], ["O", 0.1495, 0.7126, 0.816], ["O", 0.889, 0.1742, 0.9626], ["O", 0.2884, 0.8715, 0.7641], ["Ti", 0.3566, 0.4421, 0.6845], ["O", 0.52, 0.0156, 0.6494], ["Ti", 0.127, 0.1216, 0.6683], ["O", 0.9447, 0.4982, 0.9607], ["O", 0.1628, 0.3226, 0.7498], ["Ti", 0.1974, 0.6695, 0.7745], ["Ti", 0.6269, 0.5289, 0.7221], ["O", 0.0155, 0.0172, 0.9574], ["Ti", 0.7879, 0.2415, 0.8233], ["O", 0.261, 0.2516, 0.6996], ["Ti", 0.0889, 0.1641, 0.73], ["Ti", 0.2905, 0.849, 0.8401], ["Ti", 0.6484, 0.9232, 0.9251], ["Ti", 0.5361, 0.8047, 0.8096], ["O", 0.8491, 0.2163, 0.6501], ["O", 0.6833, 0.533, 0.9069], ["O", 0.4531, 0.9443, 0.8159], ["Zr", 0.2753, 0.7622, 0.9257], ["O", 0.0485, 0.4942, 0.6483], ["O", 0.2113, 0.4789, 0.6865], ["O", 0.2201, 0.1037, 0.7444], ["O", 0.4016, 0.1516, 0.7985], ["O", 0.7174, 0.2407, 0.8588], ["O", 0.1532, 0.7865, 0.9612], ["Ti", 0.3893, 0.1905, 0.7201], ["Ti", 0.1518, 0.4038, 0.892], ["O", 0.4672, 0.9953, 0.9557], ["O", 0.6171, 0.8477, 0.8447], ["Ti", 0.4977, 0.4791, 0.8272], ["O", 0.659, 0.3702, 0.9619], ["O", 0.3678, 0.7645, 0.7004], ["Ti", 0.7998, 0.4905, 0.94], ["O", 0.9267, 0.0408, 0.7484], ["O", 0.335, 0.6664, 0.96], ["O", 0.2642, 0.3397, 0.9128], ["O", 0.0567, 0.9596, 0.6989], ["O", 0.4417, 0.477, 0.6506], ["Ti", 0.9089, 0.5468, 0.7223], ["O", 0.2706, 0.493, 0.8612], ["Ti", 0.9801, 0.7957, 0.6708], ["O", 0.7174, 0.094, 0.9106], ["O", 0.4791, 0.578, 0.7104], ["O", 0.9368, 0.4279, 0.7016], ["Ti", 0.3918, 0.0918, 0.9349]]}, "structure_after_r2scan": {"lattice_angstrom": [[9.567, 5.524, 0.0], [-9.567, 5.524, 0.0], [0.0, 0.0, 46.018]], "sites_fractional": [["Ga", 0.0074, 0.4988, 0.61], ["Ga", 0.1627, 0.8291, 0.6101], ["Ga", 0.9976, 0.9953, 0.6083], ["Ga", 0.1619, 0.3278, 0.6091], ["Ga", 0.3343, 0.6721, 0.6089], ["Ga", 0.3267, 0.1616, 0.6103], ["Ga", 0.4938, 0.5005, 0.6118], ["Ga", 0.6627, 0.8327, 0.6108], ["Ga", 0.499, 0.9985, 0.6103], ["Ga", 0.6661, 0.3324, 0.6039], ["Ga", 0.8325, 0.6686, 0.6099], ["Ga", 0.8352, 0.1706, 0.6117], ["N", 0.1658, 0.6672, 0.5948], ["N", 0.3312, 0.9976, 0.5967], ["N", 0.1642, 0.1635, 0.5945], ["N", 0.3286, 0.4995, 0.5965], ["N", 0.501, 0.8357, 0.5944], ["N", 0.4971, 0.3326, 0.5973], ["N", 0.6626, 0.6637, 0.5969], ["N", 0.8314, 0.0012, 0.5971], ["N", 0.6672, 0.1665, 0.5959], ["N", 0.836, 0.5, 0.5973], ["N", 0.9986, 0.8304, 0.5945], ["N", 0.9984, 0.3311, 0.5947], ["Ga", 0.167, 0.6672, 0.5532], ["Ga", 0.3328, 0.9991, 0.554], ["Ga", 0.1661, 0.1663, 0.553], ["Ga", 0.3322, 0.5001, 0.5539], ["Ga", 0.5003, 0.8336, 0.5531], ["Ga", 0.4978, 0.3334, 0.5534], ["Ga", 0.6658, 0.6666, 0.5541], ["Ga", 0.8328, 0.0004, 0.5542], ["Ga", 0.6671, 0.1648, 0.5531], ["Ga", 0.8359, 0.5019, 0.5534], ["Ga", 0.0006, 0.8333, 0.553], ["Ga", 0.9998, 0.3328, 0.5532], ["N", 0.0, 0.5, 0.5394], ["N", 0.1667, 0.8333, 0.5394], ["N", 0.0, 0.0, 0.5394], ["N", 0.1667, 0.3333, 0.5394], ["N", 0.3333, 0.6667, 0.5394], ["N", 0.3333, 0.1667, 0.5394], ["N", 0.5, 0.5, 0.5394], ["N", 0.6667, 0.8333, 0.5394], ["N", 0.5, 0.0, 0.5394], ["N", 0.6667, 0.3333, 0.5394], ["N", 0.8333, 0.6667, 0.5394], ["N", 0.8333, 0.1667, 0.5394], ["Ga", 0.0, 0.5, 0.4968], ["Ga", 0.1667, 0.8333, 0.4968], ["Ga", 0.0, 0.0, 0.4968], ["Ga", 0.1667, 0.3333, 0.4968], ["Ga", 0.3333, 0.6667, 0.4968], ["Ga", 0.3333, 0.1667, 0.4968], ["Ga", 0.5, 0.5, 0.4968], ["Ga", 0.6667, 0.8333, 0.4968], ["Ga", 0.5, 0.0, 0.4968], ["Ga", 0.6667, 0.3333, 0.4968], ["Ga", 0.8333, 0.6667, 0.4968], ["Ga", 0.8333, 0.1667, 0.4968], ["N", 0.1667, 0.6667, 0.4829], ["N", 0.3333, 1.0, 0.4829], ["N", 0.1667, 0.1667, 0.4829], ["N", 0.3333, 0.5, 0.4829], ["N", 0.5, 0.8333, 0.4829], ["N", 0.5, 0.3333, 0.4829], ["N", 0.6667, 0.6667, 0.4829], ["N", 0.8333, 1.0, 0.4829], ["N", 0.6667, 0.1667, 0.4829], ["N", 0.8333, 0.5, 0.4829], ["N", 0.0, 0.8333, 0.4829], ["N", 1.0, 0.3333, 0.4829], ["Ga", 0.1667, 0.6667, 0.4404], ["Ga", 0.3333, 1.0, 0.4404], ["Ga", 0.1667, 0.1667, 0.4404], ["Ga", 0.3333, 0.5, 0.4404], ["Ga", 0.5, 0.8333, 0.4404], ["Ga", 0.5, 0.3333, 0.4404], ["Ga", 0.6667, 0.6667, 0.4404], ["Ga", 0.8333, 1.0, 0.4404], ["Ga", 0.6667, 0.1667, 0.4404], ["Ga", 0.8333, 0.5, 0.4404], ["Ga", 0.0, 0.8333, 0.4404], ["Ga", 1.0, 0.3333, 0.4404], ["N", 0.0, 0.5, 0.4265], ["N", 0.1667, 0.8333, 0.4265], ["N", 0.0, 0.0, 0.4265], ["N", 0.1667, 0.3333, 0.4265], ["N", 0.3333, 0.6667, 0.4265], ["N", 0.3333, 0.1667, 0.4265], ["N", 0.5, 0.5, 0.4265], ["N", 0.6667, 0.8333, 0.4265], ["N", 0.5, 0.0, 0.4265], ["N", 0.6667, 0.3333, 0.4265], ["N", 0.8333, 0.6667, 0.4265], ["N", 0.8333, 0.1667, 0.4265], ["Ga", 0.0, 0.5, 0.384], ["Ga", 0.1667, 0.8333, 0.384], ["Ga", 0.0, 0.0, 0.384], ["Ga", 0.1667, 0.3333, 0.384], ["Ga", 0.3333, 0.6667, 0.384], ["Ga", 0.3333, 0.1667, 0.384], ["Ga", 0.5, 0.5, 0.384], ["Ga", 0.6667, 0.8333, 0.384], ["Ga", 0.5, 0.0, 0.384], ["Ga", 0.6667, 0.3333, 0.384], ["Ga", 0.8333, 0.6667, 0.384], ["Ga", 0.8333, 0.1667, 0.384], ["N", 0.1667, 0.6667, 0.37], ["N", 0.3333, 1.0, 0.37], ["N", 0.1667, 0.1667, 0.37], ["N", 0.3333, 0.5, 0.37], ["N", 0.5, 0.8333, 0.37], ["N", 0.5, 0.3333, 0.37], ["N", 0.6667, 0.6667, 0.37], ["N", 0.8333, 1.0, 0.37], ["N", 0.6667, 0.1667, 0.37], ["N", 0.8333, 0.5, 0.37], ["N", 0.0, 0.8333, 0.37], ["N", 1.0, 0.3333, 0.37], ["H", 0.3333, 1.0, 0.3479], ["H", 0.1667, 0.1667, 0.3479], ["H", 0.3333, 0.5, 0.3479], ["H", 0.5, 0.8333, 0.3479], ["H", 0.6667, 0.6667, 0.3479], ["H", 0.6667, 0.1667, 0.3479], ["H", 0.8333, 0.5, 0.3479], ["H", 0.0, 0.8333, 0.3479], ["H", 1.0, 0.3333, 0.3479], ["Ga", 0.9968, 0.5006, 0.9988], ["Ga", 0.1725, 0.8265, 0.001], ["Ga", 0.0009, 0.0048, 0.0017], ["Ga", 0.1684, 0.3385, 0.003], ["Ga", 0.3347, 0.6672, 0.9996], ["Ga", 0.3297, 0.1614, 0.0003], ["Ga", 0.5002, 0.4971, 0.0009], ["Ga", 0.6677, 0.8369, 0.9989], ["Ga", 0.5014, 0.0001, 0.9969], ["Ga", 0.6684, 0.3376, 0.0006], ["Ga", 0.8384, 0.6692, 0.999], ["Ga", 0.8361, 0.1691, 0.0013], ["N", 0.1669, 0.6604, 0.0145], ["N", 0.3362, 0.9971, 0.0138], ["N", 0.1681, 0.1694, 0.0146], ["N", 0.3365, 0.5037, 0.015], ["N", 0.5002, 0.8354, 0.013], ["N", 0.4968, 0.3285, 0.014], ["N", 0.6693, 0.6689, 0.0123], ["N", 0.8338, 0.0003, 0.0146], ["N", 0.6665, 0.167, 0.0125], ["N", 0.8338, 0.5036, 0.015], ["N", 0.007, 0.8384, 0.013], ["N", 0.0003, 0.3374, 0.0148], ["Ga", 0.1664, 0.6649, 0.0565], ["Ga", 0.3344, 0.9995, 0.0561], ["Ga", 0.1673, 0.167, 0.0569], ["Ga", 0.334, 0.5013, 0.0569], ["Ga", 0.4998, 0.834, 0.0557], ["Ga", 0.4995, 0.3325, 0.0564], ["Ga", 0.6675, 0.6674, 0.0556], ["Ga", 0.833, 0.9998, 0.0567], ["Ga", 0.6658, 0.1662, 0.0557], ["Ga", 0.8339, 0.5007, 0.0565], ["Ga", 0.001, 0.8337, 0.0561], ["Ga", 0.9998, 0.3347, 0.0567], ["N", 0.0, 0.5, 0.0703], ["N", 0.1667, 0.8333, 0.0703], ["N", 0.0, 0.0, 0.0703], ["N", 0.1667, 0.3333, 0.0703], ["N", 0.3333, 0.6667, 0.0703], ["N", 0.3333, 0.1667, 0.0703], ["N", 0.5, 0.5, 0.0703], ["N", 0.6667, 0.8333, 0.0703], ["N", 0.5, 0.0, 0.0703], ["N", 0.6667, 0.3333, 0.0703], ["N", 0.8333, 0.6667, 0.0703], ["N", 0.8333, 0.1667, 0.0703], ["Ga", 0.0, 0.5, 0.1129], ["Ga", 0.1667, 0.8333, 0.1129], ["Ga", 0.0, 0.0, 0.1129], ["Ga", 0.1667, 0.3333, 0.1129], ["Ga", 0.3333, 0.6667, 0.1129], ["Ga", 0.3333, 0.1667, 0.1129], ["Ga", 0.5, 0.5, 0.1129], ["Ga", 0.6667, 0.8333, 0.1129], ["Ga", 0.5, 0.0, 0.1129], ["Ga", 0.6667, 0.3333, 0.1129], ["Ga", 0.8333, 0.6667, 0.1129], ["Ga", 0.8333, 0.1667, 0.1129], ["N", 0.1667, 0.6667, 0.1268], ["N", 0.3333, 1.0, 0.1268], ["N", 0.1667, 0.1667, 0.1268], ["N", 0.3333, 0.5, 0.1268], ["N", 0.5, 0.8333, 0.1268], ["N", 0.5, 0.3333, 0.1268], ["N", 0.6667, 0.6667, 0.1268], ["N", 0.8333, 1.0, 0.1268], ["N", 0.6667, 0.1667, 0.1268], ["N", 0.8333, 0.5, 0.1268], ["N", 0.0, 0.8333, 0.1268], ["N", 1.0, 0.3333, 0.1268], ["Ga", 0.1667, 0.6667, 0.1693], ["Ga", 0.3333, 1.0, 0.1693], ["Ga", 0.1667, 0.1667, 0.1693], ["Ga", 0.3333, 0.5, 0.1693], ["Ga", 0.5, 0.8333, 0.1693], ["Ga", 0.5, 0.3333, 0.1693], ["Ga", 0.6667, 0.6667, 0.1693], ["Ga", 0.8333, 1.0, 0.1693], ["Ga", 0.6667, 0.1667, 0.1693], ["Ga", 0.8333, 0.5, 0.1693], ["Ga", 0.0, 0.8333, 0.1693], ["Ga", 1.0, 0.3333, 0.1693], ["N", 0.0, 0.5, 0.1832], ["N", 0.1667, 0.8333, 0.1832], ["N", 0.0, 0.0, 0.1832], ["N", 0.1667, 0.3333, 0.1832], ["N", 0.3333, 0.6667, 0.1832], ["N", 0.3333, 0.1667, 0.1832], ["N", 0.5, 0.5, 0.1832], ["N", 0.6667, 0.8333, 0.1832], ["N", 0.5, 0.0, 0.1832], ["N", 0.6667, 0.3333, 0.1832], ["N", 0.8333, 0.6667, 0.1832], ["N", 0.8333, 0.1667, 0.1832], ["Ga", 0.0, 0.5, 0.2258], ["Ga", 0.1667, 0.8333, 0.2258], ["Ga", 0.0, 0.0, 0.2258], ["Ga", 0.1667, 0.3333, 0.2258], ["Ga", 0.3333, 0.6667, 0.2258], ["Ga", 0.3333, 0.1667, 0.2258], ["Ga", 0.5, 0.5, 0.2258], ["Ga", 0.6667, 0.8333, 0.2258], ["Ga", 0.5, 0.0, 0.2258], ["Ga", 0.6667, 0.3333, 0.2258], ["Ga", 0.8333, 0.6667, 0.2258], ["Ga", 0.8333, 0.1667, 0.2258], ["N", 0.1667, 0.6667, 0.2397], ["N", 0.3333, 1.0, 0.2397], ["N", 0.1667, 0.1667, 0.2397], ["N", 0.3333, 0.5, 0.2397], ["N", 0.5, 0.8333, 0.2397], ["N", 0.5, 0.3333, 0.2397], ["N", 0.6667, 0.6667, 0.2397], ["N", 0.8333, 1.0, 0.2397], ["N", 0.6667, 0.1667, 0.2397], ["N", 0.8333, 0.5, 0.2397], ["N", 0.0, 0.8333, 0.2397], ["N", 1.0, 0.3333, 0.2397], ["H", 0.3333, 1.0, 0.2618], ["H", 0.1667, 0.1667, 0.2618], ["H", 0.3333, 0.5, 0.2618], ["H", 0.5, 0.8333, 0.2618], ["H", 0.6667, 0.6667, 0.2618], ["H", 0.6667, 0.1667, 0.2618], ["H", 0.8333, 0.5, 0.2618], ["H", 0.0, 0.8333, 0.2618], ["H", 1.0, 0.3333, 0.2618], ["Ti", 0.8404, 0.2597, 0.8909], ["Zr", 0.1865, 0.9152, 0.7303], ["O", 0.6701, 0.8756, 0.9603], ["Zr", 0.5365, 0.7954, 0.7317], ["O", 0.0881, 0.7362, 0.7023], ["O", 0.485, 0.2351, 0.9134], ["O", 0.3472, 0.3589, 0.8097], ["O", 0.9964, 0.2147, 0.9067], ["O", 0.2856, 0.1482, 0.6489], ["O", 0.0214, 0.2003, 0.6976], ["O", 0.7636, 0.4812, 0.7478], ["O", 0.5075, 0.447, 0.7581], ["O", 0.3875, 0.7402, 0.8419], ["O", 0.5734, 0.9194, 0.7732], ["O", 0.8635, 0.815, 0.8572], ["O", 0.5898, 0.5947, 0.8648], ["Ti", 0.0165, 0.187, 0.9447], ["O", 0.6346, 0.8303, 0.6495], ["O", 0.6752, 0.2107, 0.7936], ["O", 0.6429, 0.4608, 0.8141], ["Ti", 0.4893, 0.038, 0.781], ["O", 0.9534, 0.8066, 0.9079], ["O", 0.9447, 0.4376, 0.8196], ["Zr", 0.0558, 0.8737, 0.9426], ["Zr", 0.4959, 0.4094, 0.8978], ["O", 0.8229, 0.6394, 0.7053], ["O", 0.0024, 0.8213, 0.7521], ["O", 0.8796, 0.1396, 0.8245], ["O", 0.1966, 0.7158, 0.875], ["O", 0.6861, 0.8261, 0.9004], ["Ti", 0.781, 0.7303, 0.8899], ["O", 0.0193, 0.3788, 0.8685], ["Zr", 0.1341, 0.5449, 0.8391], ["O", 0.002, 0.9673, 0.648], ["O", 0.6974, 0.7493, 0.7426], ["Ti", 0.5265, 0.8795, 0.6696], ["O", 0.1893, 0.5249, 0.9156], ["O", 0.3603, 0.6638, 0.7588], ["O", 0.4317, 0.3227, 0.8576], ["O", 0.359, 0.0487, 0.7042], ["O", 0.3489, 0.7262, 0.6471], ["Ti", 0.0049, 0.3264, 0.6728], ["O", 0.0732, 0.6145, 0.7535], ["O", 0.2934, 0.1052, 0.9616], ["O", 0.4464, 0.8212, 0.907], ["O", 0.8381, 0.8641, 0.7961], ["Zr", 0.493, 0.708, 0.8746], ["O", 0.1206, 0.0876, 0.828], ["Ti", 0.873, 0.8708, 0.7579], ["O", 0.514, 0.1816, 0.7501], ["Zr", 0.1985, 0.6536, 0.6775], ["O", 0.2496, 0.9281, 0.9166], ["O", 0.4617, 0.4762, 0.9622], ["O", 0.166, 0.3399, 0.9624], ["O", 0.4608, 0.5815, 0.9112], ["Zr", 0.6175, 0.3557, 0.7765], ["O", 0.5437, 0.3916, 0.7033], ["O", 0.8764, 0.691, 0.9594], ["Ti", 0.3384, 0.498, 0.9417], ["Zr", 0.911, 0.9775, 0.8302], ["Ti", 0.3116, 0.1669, 0.8301], ["O", 0.8396, 0.3958, 0.91], ["O", 0.1335, 0.797, 0.65], ["Zr", 0.3419, 0.4773, 0.7763], ["O", 0.6336, 0.9419, 0.7038], ["O", 0.5054, 0.6328, 0.8072], ["O", 0.1216, 0.2719, 0.6477], ["O", 0.2107, 0.5334, 0.8001], ["O", 0.8494, 0.6853, 0.6492], ["O", 0.2995, 0.0155, 0.8515], ["O", 0.1686, 0.7349, 0.816], ["O", 0.8743, 0.1784, 0.9623], ["O", 0.3095, 0.8875, 0.7631], ["Ti", 0.3789, 0.4559, 0.6857], ["O", 0.5236, 0.0162, 0.6494], ["Ti", 0.1398, 0.1281, 0.6688], ["O", 0.9651, 0.5035, 0.9599], ["O", 0.1851, 0.3423, 0.7517], ["Ti", 0.2168, 0.6877, 0.7764], ["Ti", 0.6461, 0.5542, 0.7234], ["O", 0.0094, 0.0197, 0.9598], ["Ti", 0.8117, 0.2571, 0.8228], ["O", 0.2761, 0.2635, 0.6998], ["Ti", 0.1118, 0.1853, 0.7312], ["Ti", 0.2886, 0.8522, 0.8442], ["Ti", 0.6252, 0.9244, 0.9269], ["Ti", 0.5362, 0.8203, 0.812], ["O", 0.8575, 0.2218, 0.6505], ["O", 0.7071, 0.5468, 0.9089], ["O", 0.4512, 0.9452, 0.8162], ["Zr", 0.2502, 0.7329, 0.9232], ["O", 0.0627, 0.4974, 0.6476], ["O", 0.2281, 0.4841, 0.6864], ["O", 0.2389, 0.1166, 0.7438], ["O", 0.4127, 0.154, 0.8007], ["O", 0.7359, 0.2355, 0.859], ["O", 0.1643, 0.7863, 0.961], ["Ti", 0.4079, 0.2083, 0.72], ["Ti", 0.1687, 0.3902, 0.8904], ["O", 0.4928, 0.0029, 0.9556], ["O", 0.6526, 0.8685, 0.8411], ["Ti", 0.512, 0.4848, 0.8295], ["O", 0.6746, 0.3748, 0.9617], ["O", 0.3766, 0.7695, 0.7015], ["Ti", 0.8163, 0.4952, 0.9404], ["O", 0.954, 0.0538, 0.7493], ["O", 0.3323, 0.6567, 0.9589], ["O", 0.2805, 0.3345, 0.9121], ["O", 0.0794, 0.9726, 0.6976], ["O", 0.4517, 0.4808, 0.6506], ["Ti", 0.932, 0.568, 0.7234], ["O", 0.2891, 0.5002, 0.8618], ["Ti", 0.9923, 0.8049, 0.6709], ["O", 0.7173, 0.0914, 0.9111], ["O", 0.5034, 0.6028, 0.7097], ["O", 0.9652, 0.4558, 0.7012], ["Ti", 0.3977, 0.0796, 0.9348]]}, "definitions": "The barrier for holes is the channel's valence edge less the insulator's, and that for electrons is the insulator's conduction edge less the channel's. By our own rule, the glass's valence edge passes over one filled level for every 20 anions, which in oxides usually puts it 0.2 to 0.7 eV under the highest, and with nitrogen can put it further. Its conduction edge passes over up to as many empty levels that are spread over fewer than ten atoms.", "run_times": ["r²SCAN and HSE06 on the channel's crystal (4 atoms): 11 s on 16 vCPUs (Intel Xeon).", "melt, quench and vibrations of the glass with PET-MAD, 6 runs (102 atoms): 931 to 2,815 s each on 4 vCPUs (AMD EPYC, Intel Xeon).", "r²SCAN relaxation of the glass in the DFT code, 6 runs (102 atoms): 165 to 732 s each on 16 vCPUs (AMD EPYC, Intel Xeon).", "levels of the glass in the DFT code, once with HSE06 and twice with dielectric-dependent PBE0, 6 runs (102 atoms): 257 to 531 s each on 16 vCPUs (AMD EPYC, Intel Xeon).", "melt and quench of the insulator on the channel with PET-MAD, 10 runs (285 atoms): 976 to 1,726 s each on 16 vCPUs (AMD EPYC, Intel Xeon).", "r²SCAN relaxation of the stack in the DFT code, 10 runs (375 atoms): 345 to 921 s each on 16 vCPUs (AMD EPYC, Intel Xeon)."]}